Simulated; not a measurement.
{"formula": "Ca2Ag3In5", "space_group": "Cmc2_1", "property": "electric field gradients and quadrupole couplings", "method": {"name": "r²SCAN", "program": "dft", "known_error": "In our tests on 74 crystals, 83 quadrupole couplings of various elements lay typically 10% from the measured ones, and within 25% four times in five, though small ones can be far off."}, "notes": ["The gradients are for atoms at rest. Vzz is the tensor's principal value of largest size. A coupling is the size of eQVzz/h, for the isotope's tabulated quadrupole moment Q (Stone, IAEA, INDC(NDS)-0833, 2021). A site's number counts its element's sites in the structure's order.", "Spin–orbit coupling is left out, which can move the gradients at and beside In. In our tests it moved some heavy elements' by next to nothing, and Bi's in Bi₂Se₃ by over half."], "caution": "Some of these results are doubtful; see the notes after them.", "values": {"sites": {"Ca1": {"Vzz_1e21_V_per_m2": 0.71, "asymmetry": 0.48, "isotope": "43Ca", "quadrupole_coupling_size_MHz": 0.698, "highest_NQR_line_MHz": 0.146}, "Ca2": {"Vzz_1e21_V_per_m2": 1.53, "asymmetry": 0.01, "isotope": "43Ca", "quadrupole_coupling_size_MHz": 1.51, "highest_NQR_line_MHz": 0.323}, "Ag1": {"Vzz_1e21_V_per_m2": 9.06, "asymmetry": 0.05}, "Ag2": {"Vzz_1e21_V_per_m2": -2.23, "asymmetry": 0.35}, "Ag3": {"Vzz_1e21_V_per_m2": 3.54, "asymmetry": 0.61}, "In1": {"Vzz_1e21_V_per_m2": -10.9, "asymmetry": 0.92, "Vzz_axis": "at 56° to its shortest bond (to Ag)", "isotope": "115In", "quadrupole_coupling_size_MHz": 204, "highest_NQR_line_MHz": 31.5}, "In2": {"Vzz_1e21_V_per_m2": -4.81, "asymmetry": 0.59, "Vzz_axis": "at 57° to its shortest bond (to Ag)", "isotope": "115In", "quadrupole_coupling_size_MHz": 89.8, "highest_NQR_line_MHz": 14.5}, "In3": {"Vzz_1e21_V_per_m2": -8.76, "asymmetry": 0.11, "Vzz_axis": "at 38° to its shortest bond (to Ag)", "isotope": "115In", "quadrupole_coupling_size_MHz": 164, "highest_NQR_line_MHz": 27.2}, "In4": {"Vzz_1e21_V_per_m2": -6.93, "asymmetry": 0.95, "Vzz_axis": "at 27° to its shortest bond (to Ag)", "isotope": "115In", "quadrupole_coupling_size_MHz": 129, "highest_NQR_line_MHz": 19.9}, "In5": {"Vzz_1e21_V_per_m2": 7.67, "asymmetry": 0.37, "Vzz_axis": "along c (towards a neighbouring Ag)", "isotope": "115In", "quadrupole_coupling_size_MHz": 143, "highest_NQR_line_MHz": 23.6}}}, "structure": {"cell": {"a": 4.678, "b": 27.039, "c": 7.484}, "sites": [["Ca", "4a", 0, 0.0188, 0], ["Ca", "4a", 0, 0.3229, 0.0708], ["Ag", "4a", 0, 0.11, 0.7475], ["Ag", "4a", 0, 0.2738, 0.582], ["Ag", "4a", 0, 0.4538, 0.7827], ["In", "4a", 0, 0.0998, 0.3593], ["In", "4a", 0, 0.2073, 0.2815], ["In", "4a", 0, 0.207, 0.8756], ["In", "4a", 0, 0.3781, 0.5115], ["In", "4a", 0, 0.446, 0.1715]], "relaxed_in": "r²SCAN", "starting_structure": "a calculated one from the Alexandria database"}, "ground_state": {"method": "r²SCAN", "program": "dft", "energy_above_hull_meV_per_atom": 29, "magnetic_order": "none"}, "notes_on_the_results": {"notes": ["By Löwdin's projections, In1's p orbital along the axis of Vzz holds 0.89 electrons, and the two across it 0.70 each on average; In3's p orbital along the axis of Vzz holds 0.90 electrons, and the two across it 0.74 each on average; In5's p orbital along the axis of Vzz holds 0.76 electrons, and the two across it 0.90 each on average. These counts move charge from anions to cations, so they compare only between sites with like neighbours, and to about 0.03 electron. In our tests an imbalance of under 0.2 electron followed the gradient poorly.", "At Ca1, Ca2, Ag1, Ag2 and Ag3, a coarser mesh of k-points may change the gradient by up to a quarter, or by 0.04 × 10²¹ V/m² where it is small.", "Where the asymmetry is near 1, Vzz's sign and axis say little."]}, "run_times": {"this_property": ["r²SCAN single point with electric field gradients, 2 runs (20 atoms): 67 s (288 k-points) and 73 s (450 k-points) on 16 vCPUs (AMD EPYC).", "r²SCAN single point (20 atoms, 288 k-points): 71 s on 16 vCPUs (AMD EPYC).", "Together these used 56 vCPU-minutes."]}}